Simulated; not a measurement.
{"formula": "ZnIn3", "space_group": "P4/mmm", "property": "orbital make-up of the electronic states", "method": {"name": "r²SCAN, with Löwdin's projections of the states", "program": "our DFT code", "known_error": "In our tests on 61 crystals, our DFT code and VASP agreed within 0.05 eV on a centre and 1 point on a share nine times in ten, but another choice of orbitals often changes a share by 10 to 60% of itself, and typically moves a centre by 0.1 eV, or by 0.3 for an early metal's d and 0.7 for a metal's p."}, "notes": ["Our DFT code projects the states on free atoms' orbitals, made orthogonal by Löwdin's method, and our own script averages over energy, so counts and shares are approximate.", "A shell's centre is the mean energy of the middle 80% of its filled states, over all its element's atoms, and its marks are the means around their 10% and 90% points. Its count includes its share of the bonds, so a formally empty shell has one too.", "In our tests against measurement (in arXiv:1505.05245 and arXiv:2007.11150), r²SCAN put the d states of Zn and Cd 1.6 to 3.2 eV too high.", "Energies are from the Fermi level, and states are counted down to −17 eV. A shell may have gaps between its marks, so its centre is a mean and needn't be a level. Weight in a distant band can pull a mark far out, and the centre too.", "Densities of states are of both spins, and are converged to about 5%, except beside narrow peaks and in dips. Those at the Fermi level are averaged over about 0.1 eV, so beside a steep edge they take in its tail.", "The rest of the states lies in shells that aren't named, such as most elements' outer s, or in no orbital, as between the atoms. Most metals' empty p shells aren't projected on, so their neighbours' counts and shares take in part of that weight.", "These states are calculated without spin–orbit coupling, which would split In 5p."], "caution": "The crystal's structure or ground state is in some doubt; see the notes after the results.", "structure": {"cell": {"a": 3.242, "c": 8.861}, "sites": [["Zn", "1a", 0, 0, 0], ["In", "1b", 0, 0, 0.5], ["In", "2h", 0.5, 0.5, 0.2172]], "relaxed_in": "r²SCAN", "starting_structure": "a calculated one from the Alexandria database"}, "values": {"filled_shells": {"Zn 3d": {"electrons_per_atom": 10.0, "centre_eV": -7.67, "lower_mark_eV": -7.9, "upper_mark_eV": -7.5}, "In 5s": {"electrons_per_atom": 1.4, "centre_eV": -4.7, "lower_mark_eV": -8.6, "upper_mark_eV": -1.0}, "In 5p": {"electrons_per_atom": 2.0, "centre_eV": -3.69, "lower_mark_eV": -8.0, "upper_mark_eV": -0.6}}, "states_at_the_fermi_level_per_eV_per_atom": 0.37, "mean_states_per_eV_per_atom_in_ranges_from_the_fermi_level": {"−1.5 to 0 eV": 0.39, "−0.3 to 0 eV": 0.39, "0 to 0.3 eV": 0.36, "0 to 1.5 eV": 0.41}, "shares_at_the_fermi_level_percent": {"In 5p": 60, "In 5s": 25, "Zn 3d": 1, "the rest": 15}, "states_at_the_fermi_level_per_eV_per_atom_of_its_element": {"Zn 3d": 0.007, "In 5s": 0.12, "In 5p": 0.29}}, "ground_state": {"method": "r²SCAN", "program": "our DFT code", "energy_above_hull_meV_per_atom": 75, "magnetic_order": "none"}, "notes_on_the_results": {"notes": ["Within 1.5 eV of the Fermi level the density of states, per eV and atom and averaged over about 0.1 eV, is highest (0.47) at +0.80 eV. Within 1.5 eV of the Fermi level it is lowest (0.33) at −1.25 eV.", "The remaining notes are on the crystal's structure and ground state.", "The crystal's relaxation moved far from the starting structure.", "Another structure of this formula, one from Alexandria in space group R-3m, lies 15 meV per atom below the crystal."]}, "run_times": {"this_property": ["Our DFT code, r²SCAN single point with density of states (4 atoms, 484 k-points, 3,200-point k-mesh for the density of states): 24 s on 4 vCPUs (Intel Xeon)."]}}